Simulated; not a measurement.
{"formula": "CrFe7", "space_group": "Fm-3m", "property": "optical response and colour of a metal", "method": {"name": "r²SCAN", "program": "dft", "known_error": "In our tests on 21 metals, its reflectance near 633 nm missed the measured one by 4 percentage points in the median, but by 19 to 28 in copper, TiN and AuAl₂, and in an earlier test by 38 in VN."}, "notes": ["The spectrum is that of independent particles, without local fields or spin–orbit coupling. The free electrons' damping isn't calculated, but taken as 0.1 eV. The transitions between bands are smeared by 0.1 eV, and their lifetimes, which would smooth peaks and dips, are left out.", "A reflectance is a flat surface's at normal incidence, and the colour is that of its mirror reflection in daylight. They and ε are means over polarisations. The film is free-standing and has that mean ε, and the sunlight is AM1.5G. The sphere is far smaller than the wavelength, and a value for a range is a mean over photon energy. The dip is the lowest clear local minimum from 390 to 750 nm, and its place is only rough.", "These are the figures of the magnetic order that is given, and can change much with that order. The plasma energy and colour can be far off if the moments are false.", "The lowest plasmon is taken as the first energy at which ε₁ rises through zero with an ε₂ under 2, or under 5 if that zero is sharp. The strongest peak of energy loss can lie far higher. Over 8 eV ε₁ often grazes zero, so the plasmon can be many eV wide, and another zero could have counted. Its energy hasn't been tested against measurement.", "The remaining notes are on the crystal's structure and ground state.", "r²SCAN puts the magnetic metals Cr, Fe and Co too low in energy beside many of their compounds, so one that has been made can seem unstable, most of all where that element is among its competing phases.", "r²SCAN can give a metal moments that are too large, or that the real one lacks, and can choose the wrong order."], "caution": "The crystal's structure or ground state is in some doubt; see the notes after the results.", "structure": {"cell": {"a": 7.3}, "sites": [["Cr", "4a", 0, 0, 0], ["Fe", "4b", 0.5, 0.5, 0.5], ["Fe", "24d", 0, 0.25, 0.25]], "relaxed_in": "r²SCAN", "starting_structure": "a calculated one from the Alexandria database"}, "values": {"unscreened_plasma_energy_of_free_electrons_eV": 3.6, "lowest_plasmon_eV": 11.97, "interband_onset_eV": null, "reflectance_percent": {"450 nm": 55, "550 nm": 59, "633 nm": 59, "650 nm": 60}, "permittivity_at_633_nm": {"ε1": -4.2, "ε2": 22}, "dip_in_reflectance": {"wavelength_nm": 600, "reflectance_percent": 57}, "interband_ε2": {"0.5 eV": 94, "0.75 eV": 100, "1 eV": 79, "1.25 eV": 33, "1.5 eV": 24, "2 eV": 21, "3 eV": 15, "5 eV": 7.2}, "plasmonic_quality_−ε1/ε2_at_633_nm": 0.19, "colour_CIELAB": {"L*": 81, "a*": -3, "b*": 3, "C*": 5}, "sunlight_absorbed_by_an_opaque_piece_percent": 34, "daylight_through_a_10_nm_film_percent": 19, "absorption_of_a_small_sphere_in_water_um2_per_um3": {"400 to 700 nm": 15, "700 to 1350 nm": 4.1}, "mean_interband_ε2_from_800_to_2500_nm": 66}, "ground_state": {"method": "r²SCAN", "program": "dft", "energy_above_hull_meV_per_atom": 160, "magnetic_order": "ferrimagnetic"}, "notes_on_the_results": {"notes": ["The mean ε₁ first rises through zero at 0.45 eV, but with an ε₂ of 112 that is too damped to count as a plasmon. The lowest zero that is sharp, or has little loss, is the plasmon at 11.97 eV.", "Up to 8 eV, the mean ε₂ of the transitions between bands has a local peak of 4.6 at 7.7 eV. It is already over 1 at 0.3 eV, the lowest energy that is looked at, so no onset is given. A clear window, in which it stays under 1 just above the plasmon, is looked for only where the plasmon lies under 5 eV.", "The absorption of a small sphere of it in water has no strong, clear peak between 0.5 and 5 eV, but rises to 71 μm² per μm³ by 5 eV. The sphere's plasmon needs ε₁ near −3.5 and a small ε₂.", "The remaining notes are on the crystal's structure and ground state.", "Another structure of this formula, one from Alexandria in space group I4/mmm, lies 129 meV per atom below the crystal."]}, "run_times": {"this_property": ["r²SCAN single point with independent-particle optics (8 atoms, 1,024 k-points, 144 bands, k·p interpolation between the k-points, spin-polarised): 3.9 min on 4 vCPUs (Intel Xeon)."]}}